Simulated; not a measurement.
{"material": "amorphous Mg₆₄Si₃₆ oxynitride with 17% N", "family": "silicate, aluminate and oxynitride glasses", "design": {"Al": 0, "Mg": 64, "Sr": 0, "La": 0, "Y": 0, "Sc": 0, "Ta": 0, "Ti": 0, "nitrogen": 17}, "nominal_atomic_percent": {"Mg": 28.4, "Si": 15.97, "O": 46.17, "N": 9.46}, "method": "A learned potential (a NEP fitted to r²SCAN) cooled 16 melts of about 401 atoms from 3867 K at 7 K/ps in LAMMPS. Anions were kept from pairing in the melts, and any percentage of N in the name is of the anions. The densities and neighbours are the potential's, at 300 K, over the 16 that stayed amorphous. The mean coordination counts the anions around a cation, which lie within 2.7 Å of Mg and 2.1 Å of Si, or 0.1 Å more for nitrogen. The neighbours are counted in the same way. The rest are means over small cells, which the potential quenched faster. r²SCAN in the DFT code relaxed the atoms without spin, in a cell whose volume the potential had set, and HSE06 was run on the result. A gap lies between a cell's highest filled and lowest empty levels at Γ, so tail and defect states count. The formation energy is from the elements' crystals and O₂ and N₂ molecules, with no correction. The quench is many orders of magnitude faster than any real melt's, and the glass has no hydrogen or pores, so a deposited film may be denser or lighter. This composition may crystallise, unmix or lose nitrogen when it is really melted.", "check_against_measurements": {"summary": "This method's density was compared with 56 measurements on bulk silicate, aluminate and oxynitride glasses, of which 23 were new after the potential's last refit. It was 4% low on average and 11% low at worst, in the only glass with Ta, and a change between two glasses was off by 3.7% (root mean square). Only one glass had Ti, and every one with nitrogen also had Mg, Sr, Sc, Y or La. The number density is the same quantity over the known mean mass, so it has the same errors. No deposited film was compared, and nor was any gap, formation energy or coordination number.", "properties": {"density": {"bar": "met", "least_change_taken_as_resolved": "8%"}, "number density": {"bar": "met", "least_change_taken_as_resolved": "8%"}}}, "density_g_per_cm3": {"mean": 2.827, "standard_error": 0.007}, "atoms_per_nm3": {"mean": 84.689, "standard_error": 0.209}, "mean_coordination": {"mean": 4.533, "standard_error": 0.009}, "formation_energy_ev_per_atom": {"mean": -2.559, "standard_error": 0.016}, "r2scan_gap_ev": {"mean": 3.325, "standard_error": 0.125}, "hse06_gap_ev": {"mean": 4.22, "standard_error": 0.129}, "each_glass_density_g_per_cm3": [2.824, 2.87, 2.815, 2.81, 2.799, 2.852, 2.862, 2.795, 2.817, 2.807, 2.833, 2.833, 2.788, 2.885, 2.825, 2.812], "neighbours": {"Mg": {"O": {"number": 4.172, "distance_angstrom": 2.091}, "N": {"number": 0.661, "distance_angstrom": 2.203}}, "Si": {"O": {"number": 2.845, "distance_angstrom": 1.649}, "N": {"number": 1.156, "distance_angstrom": 1.715}}}, "small_cells": {"asked": 6, "relaxed": 6, "with_hse06": 6, "whose_relaxation_ended_early": 0, "with_crystalline_order": 0}, "run_times": ["a learned potential's quench at 7 K/ps in LAMMPS, 4 melts to a run, 4 runs (401 atoms): 4,801 to 5,600 s each on 4 vCPUs (AMD EPYC).", "a learned potential's quench of 6 small cells in LAMMPS (81 atoms): 286 s on 4 vCPUs (AMD EPYC).", "r²SCAN relaxation, 6 runs (77 to 81 atoms): 21 to 33 s each on 16 vCPUs (AMD EPYC).", "r²SCAN single point, 6 runs (77 to 81 atoms): 7 to 28 s each on 16 vCPUs (AMD EPYC, Intel Xeon).", "HSE06 single point, 6 runs (77 to 81 atoms): 14 to 37 s each on 16 vCPUs (AMD EPYC, Intel Xeon)."]}